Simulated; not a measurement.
{"material": "amorphous SiO₂/largely crystalline HfO₂ with an oxide layer of Li, at 10.9×10¹⁴ cations/cm²", "family": "thinner and thicker dipole layers between amorphous silica and largely crystalline hafnia", "design": {"dopant": "Li", "codopant": null, "share": 50, "cations": 12}, "added_cations_1e14_per_cm2": {"Li": 10.88}, "method": "Learned potentials made this structure. NEP89 quenched the two films, and PET-MAD relaxed them, and then, with every mass set to 25 u, melted the middle of the stack at 5000 K, held it at 3200 K for 4.5 ps, cooled it to 1400 K in 9 ps and then to 100 K, and relaxed it. r²SCAN at 500 eV (PAW, Γ point, dipole correction) then relaxed it for up to 12 steps, towards 0.12 eV/Å. Atoms tagged 0 stayed where the potentials put them, and those tagged 2 moved as one body. The undoped stacks' and crystalline oxides' values were calculated beforehand in the DFT code, with the same PAW files. A threshold shift is the vacuum step of a blank, which is the same stack with a layer of HfO₂, less this stack's. The blank's layer has as many cations as this one. What HSE06 adds to the blank is taken from a blank with eight. No cell was tested for whether bonds still join the silica to the hafnia.", "check_against_measurements": "At this dose the method failed its check. With La, Al and Y, mean shifts from the blank were 0.37 V off, where predicting no shift gives 0.29, though the three came out in the measured order. From the stack with no layer, which wasn't the check's zero, they were 0.20 V off. The measured values were interpolated or scaled from other doses, and the other elements and quantities are unchecked at this one. No measured shift was compared for Li.", "limits": "There is no silicon channel, gate metal or fixed charge, and the layer was put at the interface by hand. The potentials have no explicit long-range electrostatics. PET-MAD's energies favour large dipoles more than r²SCAN's do, so it probably exaggerates differences between layers. The slab's free faces can set its gap. The melt's height is fixed by an assumed volume for each oxide, which the added thickness mostly repeats.", "note": "This is one small glass. Its step scatters from glass to glass by 0.6 to 1.2 V, depending on the layer, so only the mean of many is a prediction. A state's shares are as the DFT code divides it among the atoms, and another division would give other shares.", "zero_of_the_shifts": "The blank only adds HfO₂ to HfO₂, which should shift nothing, yet its vacuum step lies 0.41 ± 0.05 V from that of the stack with no layer, for an unknown cause. So the zero of these shifts is unsure by about that much, and those from the blank were mostly more negative than the measured ones.", "threshold_shift_of_all_cells_V": {"mean": -1.073, "standard_error": 0.085, "cells": 125, "mean_from_the_stack_with_no_layer": -0.671}, "r2SCAN": {"vacuum_step_hafnia_less_silica_eV": -0.901, "slab_gap_eV": 4.513, "highest_filled_state_shares": {"O": 0.93, "Si": 0.04, "Hf": 0.0, "Li": 0.03}, "lowest_empty_state_shares": {"O": 0.39, "Si": 0.0, "Hf": 0.61, "Li": 0.0}, "threshold_shift_V": -1.082, "largest_force_left_eV_per_angstrom": 0.115, "dopants": {"Li": {"effective_coordination_number": 2.92, "oxygen_bond_angstrom": 1.943, "share_of_its_oxygens_on_Si": 0.59, "share_of_its_oxygens_on_Hf": 0.66}}, "Si_O_Si_bridges": 39, "oxygens_on_one_Si": 18, "O_O_bonds": 0}, "structure_from_the_learned_potentials": {"cell_angstrom": [10.5, 10.5, 28.0], "elements": "O Si O O O O O O O O O O O Si Si Si O O Si Si O O O O Si Si O Si Si O Si O Si O O O O Si O Si Si O O O Si O O O O O Si O O O O O O O Si O Si O Si O O Si Si Si Si O O O Hf O O Hf Hf O O O O O O O O O O O O Hf O O O Hf O Hf O O O O O O Hf O Hf O O Hf Hf Hf O O Hf O O O Hf Hf O O O O Hf O Hf Hf O Hf O Hf O Hf O O Hf Hf O O O Hf O O O Hf O Li O O Li Li O Li Li Li Li Li Li Li Li Li O O", "tags": "011001110001000011001101111100011001001110000010100101100001111000110011111211222221112122211112112122211122112122221122112121221122211222111212111111111111111111", "positions_angstrom": [[9.02, 7.674, 6.057], [1.348, 6.506, 12.25], [3.899, 7.541, 10.435], [6.569, 7.898, 8.667], [5.704, 0.952, 7.708], [4.385, 4.034, 11.86], [7.964, 6.262, 13.198], [2.39, 1.719, 9.871], [7.184, 9.766, 6.119], [5.627, 4.313, 5.491], [6.888, 3.154, 7.376], [9.256, 3.22, 12.379], [9.786, 10.264, 6.016], [10.114, 6.482, 6.395], [3.222, 9.884, 6.337], [6.782, 3.162, 5.747], [0.682, 7.985, 12.551], [3.001, 1.343, 12.455], [4.653, 4.762, 6.756], [9.652, 3.538, 6.031], [5.786, 5.671, 10.328], [1.477, 6.493, 10.626], [3.261, 10.345, 7.889], [5.521, 3.021, 9.727], [6.776, 7.268, 13.602], [2.888, 6.535, 9.77], [2.008, 9.708, 10.009], [0.47, 8.712, 14.063], [9.175, 4.836, 8.653], [6.327, 1.685, 5.257], [5.993, 0.391, 6.185], [7.22, 9.82, 10.188], [1.794, 1.791, 11.411], [0.166, 2.249, 5.89], [3.303, 5.57, 6.332], [0.056, 5.475, 12.452], [5.41, 5.811, 7.722], [2.508, 6.942, 6.749], [10.326, 7.563, 14.986], [6.319, 2.469, 14.404], [7.906, 8.62, 9.382], [2.224, 7.022, 8.342], [3.272, 8.268, 6.257], [9.987, 6.098, 7.987], [8.67, 9.215, 6.547], [1.891, 0.118, 5.716], [8.92, 7.728, 10.213], [4.352, 3.371, 7.593], [8.639, 3.328, 17.076], [10.084, 5.055, 5.585], [0.534, 0.724, 6.419], [9.854, 4.456, 10.08], [1.067, 7.062, 6.038], [5.461, 1.785, 13.225], [5.163, 10.384, 11.532], [8.748, 9.251, 8.169], [8.274, 3.358, 5.176], [9.363, 3.619, 7.615], [5.638, 2.512, 8.182], [4.384, 10.011, 13.953], [6.777, 9.939, 11.728], [6.678, 8.464, 12.456], [10.366, 4.05, 11.582], [4.597, 10.316, 5.617], [0.81, 0.624, 8.049], [6.348, 6.304, 8.922], [4.767, 4.38, 10.355], [4.44, 0.632, 12.811], [2.168, 0.381, 8.939], [7.698, 5.417, 8.917], [7.871, 2.078, 14.48], [3.432, 4.993, 9.618], [2.05, 7.884, 18.597], [0.789, 6.376, 18.085], [6.449, 6.449, 17.912], [1.836, 0.967, 22.392], [3.745, 2.778, 16.754], [2.856, 1.068, 16.085], [3.585, 7.366, 22.823], [3.585, 10.173, 22.764], [7.084, 10.175, 22.772], [7.087, 2.116, 22.822], [3.586, 4.924, 22.769], [0.225, 8.978, 19.169], [5.266, 4.12, 17.108], [1.892, 9.353, 14.364], [8.826, 4.97, 20.816], [2.192, 8.622, 16.862], [8.834, 7.692, 21.008], [8.835, 0.97, 22.394], [5.334, 10.218, 20.81], [0.488, 0.96, 11.896], [1.344, 3.364, 11.597], [5.312, 10.304, 18.726], [5.282, 6.628, 13.608], [1.836, 6.218, 22.396], [3.385, 6.309, 18.668], [4.78, 1.576, 18.151], [8.825, 10.219, 20.81], [6.991, 8.99, 19.079], [7.084, 4.926, 22.778], [5.335, 4.97, 20.815], [5.337, 0.968, 22.396], [7.093, 7.908, 15.072], [6.809, 2.637, 17.534], [5.163, 9.308, 16.911], [3.585, 2.114, 22.822], [0.086, 3.554, 21.296], [4.28, 4.834, 13.622], [1.74, 4.733, 18.694], [1.833, 4.966, 20.814], [0.114, 3.661, 19.132], [3.588, 8.804, 21.293], [1.836, 2.439, 21.004], [5.336, 7.691, 21.011], [1.833, 10.214, 20.809], [5.143, 5.213, 18.754], [10.426, 2.514, 16.883], [0.083, 10.174, 22.762], [0.086, 7.366, 22.822], [7.336, 0.833, 18.244], [3.635, 9.146, 19.209], [0.086, 8.803, 21.292], [10.283, 0.876, 17.962], [7.086, 3.559, 21.299], [8.934, 10.038, 18.634], [7.087, 7.368, 22.824], [3.586, 3.555, 21.296], [3.428, 3.589, 14.894], [9.379, 1.312, 13.361], [0.087, 2.115, 22.821], [8.834, 6.22, 22.399], [5.338, 2.442, 21.01], [1.763, 3.471, 17.064], [6.801, 8.107, 17.059], [5.337, 6.219, 22.4], [8.836, 2.443, 21.008], [0.084, 4.924, 22.767], [5.683, 2.03, 15.836], [3.343, 9.751, 15.656], [6.86, 3.795, 19.174], [1.836, 7.688, 21.006], [3.546, 3.755, 19.103], [7.085, 8.808, 21.296], [7.811, 0.41, 12.428], [8.79, 8.837, 15.15], [9.833, 9.866, 13.942], [0.092, 2.025, 14.976], [8.813, 4.441, 18.921], [2.03, 2.072, 14.51], [2.65, 6.096, 13.054], [1.282, 0.308, 19.104], [7.703, 4.375, 13.023], [8.942, 6.857, 11.752], [3.892, 9.289, 10.042], [4.476, 7.692, 12.201], [9.572, 6.105, 14.141], [0.134, 7.405, 9.377], [0.807, 9.627, 11.365], [10.375, 7.524, 16.817], [8.716, 8.78, 17.09], [6.163, 4.061, 14.096]]}, "structure_after_r2SCAN": {"cell_angstrom": [10.5, 10.5, 28.0], "elements": "O Si O O O O O O O O O O O Si Si Si O O Si Si O O O O Si Si O Si Si O Si O Si O O O O Si O Si Si O O O Si O O O O O Si O O O O O O O Si O Si O Si O O Si Si Si Si O O O Hf O O Hf Hf O O O O O O O O O O O O Hf O O O Hf O Hf O O O O O O Hf O Hf O O Hf Hf Hf O O Hf O O O Hf Hf O O O O Hf O Hf Hf O Hf O Hf O Hf O O Hf Hf O O O Hf O O O Hf O Li O O Li Li O Li Li Li Li Li Li Li Li Li O O", "tags": "011001110001000011001101111100011001001110000010100101100001111000110011111211222221112122211112112122211122112122221122112121221122211222111212111111111111111111", "positions_angstrom": [[9.02, 7.674, 6.057], [1.2, 6.598, 12.229], [3.804, 7.543, 10.552], [6.569, 7.898, 8.667], [5.704, 0.952, 7.708], [4.288, 4.09, 11.838], [7.824, 6.373, 13.288], [2.327, 1.744, 9.863], [7.184, 9.766, 6.119], [5.627, 4.313, 5.491], [6.888, 3.154, 7.376], [9.143, 3.31, 12.37], [9.786, 10.264, 6.016], [10.114, 6.482, 6.395], [3.222, 9.884, 6.337], [6.782, 3.162, 5.747], [0.457, 8.046, 12.528], [2.887, 1.363, 12.434], [4.653, 4.762, 6.756], [9.652, 3.538, 6.031], [5.757, 5.678, 10.314], [1.381, 6.535, 10.612], [3.261, 10.345, 7.889], [5.488, 3.039, 9.725], [6.634, 7.408, 13.632], [2.83, 6.558, 9.801], [1.991, 9.73, 10.032], [0.296, 8.798, 14.048], [9.175, 4.836, 8.653], [6.327, 1.685, 5.257], [5.993, 0.391, 6.185], [7.151, 9.855, 10.166], [1.698, 1.824, 11.389], [0.166, 2.249, 5.89], [3.303, 5.57, 6.332], [-0.038, 5.524, 12.467], [5.41, 5.811, 7.722], [2.508, 6.942, 6.749], [10.116, 7.701, 15.006], [6.164, 2.574, 14.411], [7.873, 8.655, 9.385], [2.224, 7.022, 8.342], [3.272, 8.268, 6.257], [9.987, 6.098, 7.987], [8.67, 9.215, 6.547], [1.891, 0.118, 5.716], [8.88, 7.778, 10.241], [4.352, 3.371, 7.593], [8.364, 3.623, 17.007], [10.084, 5.055, 5.585], [0.534, 0.724, 6.419], [9.85, 4.459, 10.072], [1.067, 7.062, 6.038], [5.295, 1.823, 13.288], [5.083, 10.446, 11.538], [8.748, 9.251, 8.169], [8.274, 3.358, 5.176], [9.363, 3.619, 7.615], [5.638, 2.512, 8.182], [4.211, 10.012, 13.932], [6.702, 10.027, 11.703], [6.705, 8.59, 12.482], [10.295, 4.102, 11.596], [4.597, 10.316, 5.617], [0.81, 0.624, 8.049], [6.348, 6.304, 8.922], [4.72, 4.403, 10.337], [4.317, 0.66, 12.816], [2.168, 0.381, 8.939], [7.698, 5.417, 8.917], [7.705, 2.14, 14.481], [3.385, 5.024, 9.603], [1.76, 8.202, 18.618], [0.516, 6.697, 18.074], [6.146, 6.763, 17.893], [1.535, 1.349, 22.394], [3.482, 3.018, 16.698], [2.684, 1.309, 15.902], [3.284, 7.748, 22.826], [3.284, 10.555, 22.767], [6.782, 10.557, 22.775], [6.785, 2.498, 22.825], [3.284, 5.306, 22.772], [-0.083, 9.317, 19.176], [4.956, 4.39, 17.103], [1.766, 9.331, 14.32], [8.524, 5.352, 20.818], [1.846, 9.048, 16.923], [8.533, 8.074, 21.011], [8.533, 1.352, 22.397], [5.032, 10.6, 20.813], [0.36, 1.028, 11.845], [1.268, 3.402, 11.638], [5.019, 10.612, 18.726], [5.14, 6.774, 13.608], [1.534, 6.6, 22.399], [3.103, 6.64, 18.627], [4.432, 1.856, 18.142], [8.523, 10.601, 20.813], [6.71, 9.315, 19.07], [6.782, 5.308, 22.78], [5.033, 5.352, 20.818], [5.035, 1.351, 22.398], [6.889, 8.091, 15.097], [6.555, 2.967, 17.547], [4.885, 9.584, 16.904], [3.284, 2.496, 22.825], [-0.215, 3.937, 21.299], [4.18, 4.966, 13.564], [1.464, 5.047, 18.685], [1.532, 5.348, 20.816], [-0.184, 4.027, 19.124], [3.286, 9.186, 21.296], [1.535, 2.821, 21.007], [5.034, 8.073, 21.013], [1.531, 10.597, 20.812], [4.847, 5.518, 18.742], [10.161, 2.811, 16.852], [-0.218, 10.556, 22.764], [-0.215, 7.748, 22.825], [7.027, 1.174, 18.292], [3.34, 9.476, 19.217], [-0.215, 9.185, 21.295], [9.988, 1.202, 17.947], [6.784, 3.942, 21.302], [8.641, 10.37, 18.632], [6.786, 7.75, 22.827], [3.285, 3.937, 21.298], [3.217, 3.82, 14.829], [9.233, 1.436, 13.347], [-0.214, 2.497, 22.824], [8.533, 6.602, 22.402], [5.036, 2.824, 21.013], [1.52, 3.722, 17.071], [6.544, 8.41, 17.054], [5.035, 6.601, 22.403], [8.534, 2.825, 21.011], [-0.217, 5.306, 22.77], [5.502, 2.276, 15.862], [3.114, 9.955, 15.646], [6.581, 4.156, 19.166], [1.534, 8.071, 21.009], [3.261, 4.109, 19.153], [6.784, 9.19, 21.299], [7.706, 0.566, 12.353], [8.585, 9.027, 15.147], [9.715, 10.005, 13.944], [-0.105, 2.257, 14.97], [8.533, 4.821, 18.939], [1.829, 2.35, 14.444], [2.535, 6.288, 13.032], [0.992, 0.567, 19.052], [7.591, 4.493, 13.022], [8.832, 7.101, 11.892], [3.886, 9.297, 10.166], [3.956, 7.788, 12.472], [9.412, 6.189, 14.24], [0.062, 7.407, 9.395], [0.633, 9.704, 11.282], [10.117, 7.889, 16.848], [8.451, 9.122, 17.076], [6.024, 4.154, 14.037]]}, "run_times": ["melt and quench of 2 cells with the learned potential PET-MAD, 64 runs (162 atoms): 2,382 to 5,534 s each on 4 vCPUs (AMD EPYC, Intel Xeon).", "r²SCAN relaxation, 125 runs (162 atoms): 84 to 815 s each on 16 vCPUs (AMD EPYC, Intel Xeon).", "HSE06 single point, 4 runs (162 atoms): 413 to 590 s each on 16 vCPUs (AMD EPYC)."]}